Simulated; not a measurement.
{"formula": "DyAuSn", "space_group": "P6_3mc", "property": "orbital make-up of the electronic states", "method": {"name": "r²SCAN, with Löwdin's projections of the states", "program": "our DFT code", "known_error": "In our tests on 61 crystals, our DFT code and VASP agreed within 0.05 eV on a centre and 1 point on a share nine times in ten, but another choice of orbitals often changes a share by 10 to 60% of itself, and typically moves a centre by 0.1 eV, or by 0.3 for an early metal's d and 0.7 for a metal's p."}, "notes": ["Our DFT code projects the states on free atoms' orbitals, made orthogonal by Löwdin's method, and our own script averages over energy, so counts and shares are approximate.", "A shell's centre is the mean energy of the middle 80% of its filled states, over all its element's atoms, and its marks are the means around their 10% and 90% points. Its count includes its share of the bonds, so a formally empty shell has one too.", "Energies are from the Fermi level, and states are counted down to −12 eV, or −17 for Dy 5d, Sn 5s and Sn 5p. A shell may have gaps between its marks, so its centre is a mean and needn't be a level. Weight in a distant band can pull a mark far out, and the centre too.", "Densities of states are of both spins, and are converged to about 5%, except beside narrow peaks and in dips. Those at the Fermi level are averaged over about 0.1 eV, so beside a steep edge they take in its tail.", "The rest of the states lies in shells that aren't named, such as most elements' outer s, or in no orbital, as between the atoms. Most metals' empty p shells aren't projected on, so their neighbours' counts and shares take in part of that weight.", "The d shell of Dy is wide enough to take in part of the neighbours' states, so its weight in the filled states and at the Fermi level can be too high.", "These states are calculated without spin–orbit coupling, which would split Au 5d and Sn 5p.", "The remaining notes are on the crystal's structure and ground state.", "A real form can lie above another if it is made at high pressure or temperature. DFT can also misrank two forms, as r²SCAN puts rutile above anatase, and hcp Co above bcc.", "Dy is calculated as trivalent, with its 4f electrons held in the core, so their moment and levels are left out. Its PAW file is pslibrary's, regenerated with an added f projector that was set by agreement with VASP.", "The ground state's values with spin–orbit coupling are our DFT code's without it, plus the changes that VASP finds in r²SCAN, since our DFT code can't add it with our PAW files that hold 4f electrons in the core."], "values": {"filled_shells": {"Dy 5d": {"electrons_per_atom": 2.2, "centre_eV": -3.19, "lower_mark_eV": -7.5, "upper_mark_eV": -1.0}, "Au 5d": {"electrons_per_atom": 9.6, "centre_eV": -5.72, "lower_mark_eV": -6.4, "upper_mark_eV": -4.5}, "Sn 5s": {"electrons_per_atom": 1.4, "centre_eV": -8.37, "lower_mark_eV": -9.8, "upper_mark_eV": -3.9}, "Sn 5p": {"electrons_per_atom": 3.2, "centre_eV": -3.3, "lower_mark_eV": -6.4, "upper_mark_eV": -1.4}}, "states_at_the_fermi_level_per_eV_per_atom": 0.12, "mean_states_per_eV_per_atom_in_ranges_from_the_fermi_level": {"−1.5 to 0 eV": 0.24, "−0.3 to 0 eV": 0.043, "0 to 0.3 eV": 0.33, "0 to 1.5 eV": 0.52}, "shares_at_the_fermi_level_percent": {"Dy 5d": 61, "Sn 5p": 19, "Au 5d": 10, "Sn 5s": 1, "the rest": 9}, "states_at_the_fermi_level_per_eV_per_atom_of_its_element": {"Dy 5d": 0.21, "Au 5d": 0.034, "Sn 5s": 0.004, "Sn 5p": 0.068}}, "structure": {"cell": {"a": 4.66, "c": 7.454}, "sites": [["Dy", "2a", 0, 0, 0], ["Au", "2b", "1/3", "2/3", 0.1682], ["Sn", "2b", "1/3", "2/3", 0.7737]], "relaxed_in": "r²SCAN", "starting_structure": "a calculated one from the Materials Project"}, "ground_state": {"method": "r²SCAN", "program": "our DFT code", "energy_above_hull_meV_per_atom": 58, "magnetic_order_without_4f_moments": "none"}, "notes_on_the_results": {"notes": ["Within 1.5 eV of the Fermi level the density of states, per eV and atom and averaged over about 0.1 eV, is highest (1.05) at +0.95 eV. It stays above half of that from +0.73 to +1.23 eV. Within 1.5 eV of the Fermi level it is lowest (0.033) at −0.20 eV.", "The remaining notes are on the crystal's structure and ground state.", "The crystal lies 58 meV per atom above another structure of this formula, one built by analogy with a form of HoAuSn, in space group F-43m."]}, "run_times": {"this_property": ["Our DFT code, r²SCAN single point with density of states (6 atoms, 405 k-points, 2,304-point k-mesh for the density of states): 51 s on 4 vCPUs (AMD EPYC)."]}}